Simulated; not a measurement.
{"formula": "Fe3Co4", "space_group": "R-3m", "property": "magnetic ground state among collinear orders", "method": {"name": "r²SCAN", "program": "dft", "known_error": "On metals of V to Ni other than oxides and halides in our tests, it told rightly whether a magnet has a net moment or is an antiferromagnet in 82 of 96, made strong magnets' net moments 14% too large on average, and gave moments to 13 of 22 that have no magnetic order. Its competing phases and elements may have used any of our builds. Put on one zero, their energies agreed within 0.13 meV per atom in nine of ten, but about one magnetic run in fifty ended in another state."}, "notes": ["The moments are spins alone, and a site's is that within a sphere whose radius is about 0.4 of its atom's shortest bond.", "A label such as Fe1 counts that element's sites, in the structure's order.", "Moments that are too large can reverse the polarisation's sign, as they do in iron.", "r²SCAN puts the magnetic metals Cr, Fe and Co too low in energy beside many of their compounds, so one that has been made can seem unstable, most of all where that element is among its competing phases.", "In our tests r²SCAN made most magnetic metals' net moments too large, a few by over half. A weak moment can be several times too large, and even a large one may not be real."], "caution": "Some of these results are doubtful; see the notes after them.", "values": {"magnetic_order": "ferromagnetic", "kind_of_order_is_decided_in_this_method": true, "net_moment_μB_per_formula_unit": 15.83, "magnetisation_T": 2.34, "site_moments_μB": {"Fe1": 2.75, "Fe2": 2.91, "Co1": 2.06, "Co2": 1.99}, "spin_polarisation_at_fermi_level_percent": -59, "list_of_orders": [{"order": "parallel spins", "energy_meV_per_magnetic_atom": 0}, {"order": "spins opposed in all of the Co1–Fe2 pairs at 2.43 Å, all of the Co1–Co1 pairs at 2.44 Å, all of the Co2–Co2 pairs at 2.44 Å and none of the Fe1–Fe2 pairs at 2.45 Å", "energy_meV_per_magnetic_atom": 170}, {"order": "spins opposed in none of the Co1–Fe2 pairs at 2.43 Å, 1/3 of the Co1–Co1 pairs at 2.44 Å, none of the Co2–Co2 pairs at 2.44 Å and 1/3 of the Fe1–Fe2 pairs at 2.45 Å", "energy_meV_per_magnetic_atom": 229}, {"order": "Co opposed to Fe (spins opposed in all of the Co1–Fe2 pairs at 2.43 Å, none of the Co1–Co1 pairs at 2.44 Å, none of the Co2–Co2 pairs at 2.44 Å and none of the Fe1–Fe2 pairs at 2.45 Å)", "energy_meV_per_magnetic_atom": 400}]}, "structure": {"cell": {"a": 3.994, "c": 17.133}, "sites": [["Fe", "3a", 0, 0, 0], ["Fe", "6c", 0, 0, 0.2853], ["Co", "6c", 0, 0, 0.1437], ["Co", "6c", 0, 0, 0.4288]], "relaxed_in": "r²SCAN", "starting_structure": "a calculated one from the Alexandria database"}, "ground_state": {"method": "r²SCAN", "program": "dft", "energy_above_hull_meV_per_atom": 87}, "notes_on_the_results": {"notes": ["By their coarse meshes of k-points, the list's energies can be several meV off.", "The polarisation is averaged over about 0.1 eV, and is negative since it favours the minority spin.", "The crystal lies 87 meV per atom above another structure of this formula, one from Alexandria in space group I4/mmm.", "This is the lowest state found from 36 collinear starts. The list's distances and energies, per Fe or Co atom, are from rougher runs with fewer k-points, on the structure relaxed from parallel spins. With the two compared states relaxed and with the full k-points, the best other state lies 148 meV per Fe or Co atom higher. The list leaves out further states, from +231 up."]}}